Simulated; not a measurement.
{"formula": "TlGdTe2", "space_group": "R-3m", "property": "effective masses", "method": {"name": "r²SCAN+rVV10 without spin–orbit coupling or phonons, as the bare bands' conductivity masses, averaged over each edge's carriers at 300 K", "program": "The DFT code and BoltzTraP2 26.3.1", "known_error": "We have no test on magnets, whose masses depend strongly on the functional."}, "notes": ["A carrier's mass is the harmonic mean over directions.", "The distance to the next band is the least at one k-point, among the states within 0.1 eV of the edge.", "The masses are averaged over magnetic domains.", "Spin–orbit coupling on its heavy atoms can change the masses markedly.", "The moments are held in their order, which a real crystal may have lost at 300 K. Another order, even of nearly the same energy, can halve or double a heavy mass.", "The remaining notes are on the crystal's structure and ground state.", "Without spin–orbit coupling, a narrow gap in r²SCAN+rVV10 of a compound of Sb, Te, Hg or Tl can be too wide as well as too narrow.", "With spin–orbit coupling a gap in r²SCAN+rVV10 is usually too narrow, so it needn't be nearer the real one than the gap without.", "r²SCAN+rVV10 can choose the wrong magnetic order, or give one to a crystal that really has none."], "values": {"electron_mass_mₑ": 0.9, "electron_masses_by_direction_mₑ": {"in the ab plane": 0.64, "along c": 5.0}, "electron_density_of_states_mass_mₑ": 2.7, "effective_density_of_conduction_states_at_300_K_per_cm3": 1.1e+20, "distance_to_the_next_conduction_band_of_its_spin_eV": 0.05, "hole_mass_mₑ": 0.27, "hole_masses_by_direction_mₑ": {"in the ab plane": 0.32, "along c": 0.2}, "hole_density_of_states_mass_mₑ": 0.26, "effective_density_of_valence_states_at_300_K_per_cm3": 3.4e+18, "distance_to_the_next_valence_band_of_its_spin_eV": 0.85}, "structure": {"cell": {"a": 4.447, "c": 24.242}, "sites": [["Tl", "3a", 0, 0, 0], ["Gd", "3b", 0, 0, 0.5], ["Te", "6c", 0, 0, 0.2392]], "relaxed_in": "r²SCAN+rVV10", "starting_structure": "a calculated one from the Materials Project"}, "ground_state": {"method": "r²SCAN+rVV10", "program": "dft", "energy_above_hull_meV_per_atom": 0, "magnetic_order": "antiferromagnetic"}, "notes_on_the_results": {"notes": ["The magnetic cell is twice as large as the crystal's primitive cell. That folds the bands, so the next band can be the same one, brought from another wavevector."]}, "run_times": {"this_property": ["r²SCAN+rVV10 single point with band energies, 7 runs (8 atoms, 196 k-points, spin-polarised): from 12 s (bands at 1 k-point) to 40 s (bands at 288 k-points) on 16 vCPUs (AMD EPYC), summing to 2.8 min.", "BoltzTraP2, band interpolation and Boltzmann transport (8 atoms, 20 bands, 645 irreducible k-points): 33 s on 4 vCPUs (Intel Xeon).", "Together these used 48 vCPU-minutes."]}}